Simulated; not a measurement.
{"formula": "FeGe", "space_group": "P2_13", "property": "relaxed structure and ground state", "method": {"name": "PBE", "program": "dft", "in_general": "The crystal is relaxed with density functional theory in a plane-wave PAW code, using PBE, a GGA functional, with spin. DFT starts from a learned potential's guess (PET-MAD or PET-OMat) where that lies near the starting structure, and from the starting structure too where the guess goes far. A few collinear magnetic orders are tried wherever a moment survives, and the relaxation keeps the starting symmetry unless such an order lowers it. All this is at 0 K, for perfectly ordered crystals, without zero-point energy, spin–orbit coupling, a Hubbard U or long-range dispersion forces."}, "structure": {"cell": {"a": 4.663}, "sites": [["Fe", "4a", 0.1153, 0.1153, 0.1153], ["Ge", "4a", 0.4084, 0.4084, 0.4084]], "relaxed_in": "PBE", "starting_structure": "a measured one from the Crystallography Open Database", "before_relaxation": {"space_group": "P2_13", "cell": {"a": 4.689}, "sites": [["Fe", "4a", 0.115, 0.115, 0.115], ["Ge", "4a", 0.408, 0.408, 0.408]]}}, "values": {"volume_Å3_per_atom": 12.68, "density_g_per_cm3": 8.41, "formation_energy_eV_per_atom": -0.089, "band_gap_eV": 0.0, "magnetic_order": "ferromagnetic", "net_spin_moment_μB_per_formula_unit": 1.05, "largest_atomic_spin_moment_μB": 1.15}, "measured": ["Measured at an unlisted temperature: a = 4.689 Å (Lebech et al., Journal of Physics: Condensed Matter 1, 6105, 1989; COD 1524803). The relaxed volume is 1.6% smaller. In the measured cell, the relaxed fractional coordinates put every atom within 0.01 Å of its measured place."], "notes_on_the_results": {"notes": ["Relaxed FeGe: space group P2_13, 8 atoms in the primitive cell, 12.68 Å³ per atom, 8.41 g/cm³", "Neighbours: Fe has 7 Ge (1 at 2.37, 3 at 2.42 and 3 at 2.63 Å) and 6 Fe at 2.86 Å. Ge has 7 Fe (1 at 2.37, 3 at 2.42 and 3 at 2.63 Å). The shortest Ge–Ge distance is 2.89 Å.", "Formation energy: −0.089 eV per atom, from ferromagnetic bcc Fe (space group Im-3m) and Ge (space group Fd-3m).", "Magnetism: ferromagnetic, with a net moment of 1.05 μB per formula unit (μ₀M = 0.481 T). The moments within atomic spheres, whose radii are about 0.4 of each atom's shortest bond and so grow with it, are Fe 1.15, Ge −0.05 μB.", "This is the lowest state found from 14 collinear starts. On the structure relaxed from parallel spins, rougher runs with fewer k-points give the states these energies in meV per Fe, by the share of Fe–Fe pairs that are opposed: parallel, 0; 1/3 at 2.86 Å, 2/3 at 4.27 Å and 1/3 at 4.46 Å, +25; 1/3 at 2.86 Å, 1/3 at 4.27 Å and 2/3 at 4.46 Å, +26; 1/3 at 2.86 Å, 2/3 at 4.27 Å and 2/3 at 4.46 Å, +31. With each relaxed and with the full k-points, the best other state lies 16.7 meV per Fe higher. The list leaves out further states, from +47 up.", "Band gap (PBE): none, so it is a metal. The density of states at the Fermi level, averaged over about 0.1 eV, is 0.83 per eV per atom. Its spin polarisation is 81%, in favour of the minority spin."]}, "run_times": {"this_calculation": ["PBE single point, 9 runs: from 10 s (8 atoms, 250 k-points, spin-polarised, light settings) to 43 s (8 atoms, 432 k-points, spin-polarised, light settings) on 4 vCPUs (AMD EPYC), summing to 3.4 min.", "PBE single point, 9 runs (16 atoms, spin-polarised): from 10 s (6×6×6 k-mesh, light settings) to 36 s (448 k-points) on 16 vCPUs, summing to 3.0 min.", "PBE relaxation (8 atoms, 432 k-points, spin-polarised, 5 steps): 45 s on 4 vCPUs (AMD EPYC).", "PBE relaxation, 3 runs (16 atoms, spin-polarised): from 18 s (180 k-points, 5 steps) to 45 s (160 k-points, 8 steps) on 16 vCPUs (AMD EPYC), summing to 90 s.", "PBE single point, 2 runs (16 atoms, 216 k-points, spin-polarised, light settings): 44 s to 4.7 min each on 16 vCPUs.", "PBE single point with band energies (8 atoms, 864 k-points, bands at 121 k-points, spin-polarised): 26 s on 4 vCPUs (AMD EPYC).", "Together these used 2.9 vCPU-hours."]}}